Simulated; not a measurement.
{"formula": "VNiSb", "space_group": "P4/nmm", "property": "Bader charges", "method": {"name": "r²SCAN, with Bader's analysis of the density", "program": "our DFT code", "known_error": "In our tests on over 100 crystals, our DFT code's and VASP's mean charges of an element differed by 0.01 e in the median, and by about 0.3 e at most, in perchlorates, where our DFT code's match a calculation with all the electrons."}, "notes": ["A Bader charge is not an oxidation state: in a salt it's usually smaller, and in an alloy it also counts how the atoms share the space.", "Our own script averages the atoms' charges, and gives any maximum of the density on a bond between two like atoms of a non-metal or metalloid to those atoms.", "Electrons between the atoms, as in an electride, count as an atom's unless the density has a maximum there.", "The values leave out spin–orbit coupling.", "The remaining notes are on the crystal's structure and ground state.", "r²SCAN can give a metal moments that are too large, or that the real one lacks, and can choose the wrong order."], "structure": {"origin_choice": 2, "cell": {"a": 3.774, "c": 6.558}, "sites": [["V", "2a", 0.75, 0.25, 0], ["Ni", "2c", 0.25, 0.25, 0.2831], ["Sb", "2c", 0.25, 0.25, 0.6797]], "relaxed_in": "r²SCAN", "starting_structure": "a calculated one from the Alexandria database"}, "values": {"mean_charges_e": {"V": 0.79, "Ni": -0.51, "Sb": -0.28}, "mean_basin_volumes_Å3": {"V": 11.1, "Ni": 13.8, "Sb": 21.8}}, "ground_state": {"method": "r²SCAN", "program": "our DFT code", "energy_above_hull_meV_per_atom": 6, "magnetic_order": "antiferromagnetic"}, "run_times": {"this_property": ["Our DFT code, r²SCAN single point with Bader charges (12 atoms, 486 k-points, spin-polarised): 22 s on 16 vCPUs (AMD EPYC)."]}}